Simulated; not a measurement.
{"formula": "Ag2Mg(CO3)2", "space_group": "C2/m", "property": "electric field gradients and quadrupole couplings", "method": {"name": "r²SCAN", "program": "dft", "known_error": "In our tests on 74 crystals, 83 quadrupole couplings of various elements lay typically 10% from the measured ones, and within 25% four times in five, though small ones can be far off."}, "notes": ["The gradients are for atoms at rest. Vzz is the tensor's principal value of largest size. A coupling is the size of eQVzz/h, for the isotope's tabulated quadrupole moment Q (Stone, IAEA, INDC(NDS)-0833, 2021). A site's number counts its element's sites in the structure's order.", "The remaining notes are on the crystal's structure and ground state.", "r²SCAN puts Cu's and Ag's filled d levels too high, so such a compound's gap is typically 0.8 to 1.5 eV too narrow, and can close."], "caution": "Some of these results are doubtful; see the notes after them.", "structure": {"cell": {"a": 8.73, "b": 5.053, "c": 6.443, "beta": 120.96}, "sites": [["Ag", "4i", 0.1917, 0, 0.6352], ["Mg", "2a", 0, 0, 0], ["C", "4i", 0.4299, 0, 0.2218], ["O", "4i", 0.2756, 0, 0.1957], ["O", "8j", 0.0125, 0.2806, 0.2412]], "relaxed_in": "r²SCAN", "starting_structure": "a calculated one from the Alexandria database"}, "values": {"sites": {"Ag": {"Vzz_1e21_V_per_m2": 5.86, "asymmetry": 0.04}, "Mg": {"Vzz_1e21_V_per_m2": 0.41, "asymmetry": 0.05, "Vzz_axis": "at 22° to its shortest bond (to O)", "isotope": "25Mg", "quadrupole_coupling_size_MHz": 1.98, "highest_NQR_line_MHz": 0.595}, "C": {"Vzz_1e21_V_per_m2": 3.01, "asymmetry": 0.09}, "O1": {"Vzz_1e21_V_per_m2": -12.1, "asymmetry": 0.99, "isotope": "17O", "quadrupole_coupling_size_MHz": 7.49, "highest_NQR_line_MHz": 1.98}, "O2": {"Vzz_1e21_V_per_m2": 12.4, "asymmetry": 0.88, "isotope": "17O", "quadrupole_coupling_size_MHz": 7.65, "highest_NQR_line_MHz": 2.07}}}, "ground_state": {"method": "r²SCAN", "program": "dft", "energy_above_hull_meV_per_atom": 50, "magnetic_order": "none"}, "notes_on_the_results": {"notes": ["Where the asymmetry is near 1, Vzz's sign and axis say little."]}, "run_times": {"this_property": ["r²SCAN single point with electric field gradients (11 atoms, 300 k-points): 11 s on 4 vCPUs (AMD EPYC)."]}}